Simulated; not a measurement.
{"formula": "Na2SrHgSb2", "space_group": "Pmc2_1", "property": "effective masses", "method": {"name": "r²SCAN+rVV10 without spin–orbit coupling or phonons, as the bare bands' conductivity masses, averaged over each edge's carriers at 300 K", "program": "The DFT code and BoltzTraP2 26.3.1"}, "notes": ["A carrier's mass is the harmonic mean over directions.", "The distance to the next band is the least at one k-point, among the states within 0.1 eV of the edge.", "A density-of-states mass gives the effective density of states at 300 K, and can lie under the conductivity mass where a band isn't parabolic.", "Spin–orbit coupling on its heavy atoms can change the masses markedly.", "The remaining notes are on the crystal's structure and ground state.", "With spin–orbit coupling a gap in r²SCAN+rVV10 is usually too narrow, so it needn't be nearer the real one than the gap without."], "caution": "Some of these results are doubtful; see the notes after them.", "values": {"electron_mass_mₑ": 0.075, "electron_masses_by_direction_mₑ": {"along a": 0.053, "along c": 0.077, "along b": 0.12}, "electron_density_of_states_mass_mₑ": 0.065, "effective_density_of_conduction_states_at_300_K_per_cm3": 4.2e+17, "conduction_bottom_at": "Γ", "distance_to_the_next_conduction_band_eV": 0.34, "hole_mass_mₑ": 0.32, "hole_masses_by_direction_mₑ": {"along a": 0.12, "along c": 0.96, "along b": 16}, "hole_density_of_states_mass_mₑ": 0.93, "effective_density_of_valence_states_at_300_K_per_cm3": 2.3e+19, "valence_top_at": "Γ", "distance_to_the_next_valence_band_eV": 0.1}, "structure": {"cell": {"a": 4.741, "b": 9.076, "c": 8.077}, "sites": [["Na", "2a", 0, 0.1682, 0], ["Na", "2b", 0.5, 0.076, 0.3272], ["Sr", "2a", 0, 0.4451, 0.3735], ["Hg", "2b", 0.5, 0.3129, 0.7137], ["Sb", "2a", 0, 0.1531, 0.6173], ["Sb", "2b", 0.5, 0.3713, 0.0902]], "relaxed_in": "r²SCAN+rVV10", "starting_structure": "a calculated one from the Alexandria database"}, "ground_state": {"method": "r²SCAN+rVV10", "program": "dft", "energy_above_hull_meV_per_atom": 0, "magnetic_order": "none"}, "notes_on_the_results": {"notes": ["Spin–orbit coupling may invert these bands, which would make these masses false.", "The remaining notes are on the crystal's structure and ground state.", "In r²SCAN+rVV10, a gap as narrow as this crystal's is often half the real one, or less."], "on_the_method": {"known_error": "Spin–orbit coupling takes much of this crystal's gap, so these masses can be far off, which our tests don't cover."}}, "run_times": {"this_property": ["r²SCAN+rVV10 single point with band energies, 6 runs (12 atoms, 72 k-points): from 12 s (bands at 39 k-points) to 32 s (bands at 320 k-points) on 16 vCPUs (AMD EPYC), summing to 1.8 min.", "BoltzTraP2, band interpolation and Boltzmann transport (12 atoms, 5 bands, 621 irreducible k-points): 13 s on 4 vCPUs (AMD EPYC).", "Together these used 29 vCPU-minutes."]}}